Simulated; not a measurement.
{"formula": "CuS", "space_group": "P6_3/mmc", "property": "the optical frequencies, with the atoms that move in each", "method": {"name": "lattice dynamics at Γ, starting from the crystal as relaxed in LDA", "program": "our DFT code", "run_in": "LDA", "as_run": ["Our DFT code calculated the vibrations at Γ by perturbation theory in LDA, for the relaxed crystal."], "in_general": "The harmonic frequencies at the zone centre of the primitive cell are calculated in the ground state's own method and magnetic order, for a metal or an insulator. They leave out the longitudinal shift, anharmonicity and the rest of the zone, so they can't show that a crystal is stable. Against 15 or more crystals' measurements, r²SCAN's and HSE06's highest frequency was typically 2 or 3% off, more if soft. Our DFT code gives the force constants, or VASP the forces on displaced atoms, from which our own scripts take them. The scripts impose the crystal's symmetry and the acoustic sum rule, and find the modes.", "caveats": ["An imaginary frequency means that in LDA the crystal would distort along that vibration."]}, "notes": ["Our DFT code calculated the vibrations at Γ by perturbation theory in LDA, for the relaxed crystal."], "caution": "Some of these results are doubtful; see the notes after them.", "values": {"lowest_optical_vibration_at_Γ_in_cm⁻¹": -44, "highest_vibration_at_Γ_without_the_longitudinal_shift_in_cm⁻¹": 456}, "structure": {"cell": {"a": 3.697, "c": 16.009}, "sites": [["Cu", "2c", "1/3", "2/3", 0.25], ["Cu", "4f", "1/3", "2/3", 0.6076], ["S", "2d", "1/3", "2/3", 0.75], ["S", "4e", 0, 0, 0.0654]], "relaxed_in": "LDA", "starting_structure": "a measured one from the Crystallography Open Database"}, "notes_on_the_results": {"notes": ["Optical vibrations at Γ in cm⁻¹, each with the element that has the largest share of its kinetic energy: 44i (91% Cu), 39i (98% Cu), 33i (×2, 68% Cu), 32i (×2, 69% Cu), 24 (×2, 68% Cu), 65 (×2, 75% Cu), 66 (×2, 76% Cu), 111 (85% Cu), 126 (75% Cu), 162 (100% Cu), 217 (66% S), 227 (75% S), 269 (×2, 68% S), 269 (×2, 68% S), 287 (×2, 76% S), 288 (×2, 76% S), 297 (83% S), 307 (91% S), 390 (×2, 67% S), 390 (×2, 67% S), 453 (100% S), 456 (100% S).", "An imaginary frequency means that in LDA the crystal would distort along that vibration. Moving the atoms along the vibration at 44i cm⁻¹ would lower the space group to P6_3mc.", "By site, the lowest vibration's kinetic energy is 77% Cu1 and 15% Cu2.", "With an imaginary vibration, no element's frequency in step with its copies is given, nor the root mean square of all."]}, "run_times": {"this_calculation": ["Our DFT code, LDA DFPT Γ-point phonons with their ground state (12 atoms, 507 k-points): 2.5 min on 16 vCPUs (Intel Xeon)."]}}